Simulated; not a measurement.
{"formula": "KAg2SbS4", "space_group": "I-42m", "property": "Mössbauer parameters", "of": {"nucleus": "121Sb"}, "method": {"name": "r²SCAN+rVV10", "program": "dft", "known_error": "In our tests its isomer shifts missed 16 measured ones by 0.5 mm/s on average, and its quadrupole couplings missed 83 measured ones of various elements, three of them Sb's, by 10% in the median."}, "notes": ["The parameters are for atoms at rest. Velocities are for the γ ray of 37.13 keV. The coupling is eQVzz, for the ground level's tabulated quadrupole moment Q of −543 mb (Stone, IAEA, INDC(NDS)-0833, 2021).", "The isomer shift is against InSb, from the density at the nucleus by a straight line that is fitted to the measured shifts of 16 sites. In our tests that line put InSb itself at +0.47 mm/s, and not at zero. How well it ranks similar crystals hasn't been tested.", "Spin–orbit coupling is left out, which can move the gradients at and beside Sb. In our tests it moved some heavy elements' by next to nothing, and Bi's in Bi₂Se₃ by over half.", "The remaining notes are on the crystal's structure and ground state.", "r²SCAN+rVV10 puts Cu's and Ag's filled d levels too high, so such a compound's gap is typically 0.6 to 1.1 eV too narrow, and can close."], "structure": {"cell": {"a": 6.865, "c": 8.349}, "sites": [["K", "2a", 0, 0, 0], ["Ag", "4d", 0, 0.5, 0.25], ["Sb", "2b", 0, 0, 0.5], ["S", "8i", 0.1996, 0.1996, 0.3409]], "relaxed_in": "r²SCAN+rVV10", "starting_structure": "a measured one from the Crystallography Open Database"}, "values": {"sites": {"Sb": {"isomer_shift_mm_per_s": 2.15, "quadrupole_coupling_mm_per_s": -0.62, "Vzz_1e21_V_per_m2": 1.41, "asymmetry": 0, "Vzz_axis": "along c"}}}, "ground_state": {"method": "r²SCAN+rVV10", "program": "dft", "energy_above_hull_meV_per_atom": 8, "magnetic_order": "none"}, "notes_on_the_results": {"notes": ["By Löwdin's projections, Sb's valence shell holds 1.36 s and 2.48 p electrons, of which the p orbital along the axis of Vzz holds 0.83 electrons, and the two across it 0.83 each on average. These counts move charge from anions to cations, so they compare only between sites with like neighbours, and to about 0.03 electron. In our tests an imbalance of under 0.2 electron followed the gradient poorly. In a few test crystals an s electron was worth about −19 mm/s of shift, and a p electron +1."]}, "run_times": {"this_property": ["r²SCAN+rVV10 single point with electric field gradients (8 atoms, 192 k-points): 16 s on 4 vCPUs (AMD EPYC).", "r²SCAN+rVV10 single point (8 atoms, 192 k-points): 16 s on 4 vCPUs (AMD EPYC).", "Together these used 2.1 vCPU-minutes."]}}